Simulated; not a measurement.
{"formula": "Mn2Mo3O8", "space_group": "P6_3mc", "property": "formation and cohesive energy", "units": {"formation energy": "eV per atom", "cohesive energy": "eV per atom"}, "notes": ["The measured volume is a single paper's, mostly at room temperature, and other papers' can differ from it by 1 or 2%.", "These energies are for 0 K, without zero-point motion, and without spin–orbit coupling unless their method names it.", "The starting structure is a measured one from the Crystallography Open Database, with 26 atoms in the primitive cell.", "The ground states with a U are in r²SCAN+U (U = 1.7 eV on Mn and 2.7 eV on Mo) and PBE+U (U = 3.9 eV on Mn and 4.38 eV on Mo).", "Each ground state has the lowest of a few collinear magnetic orders, which needn't be the real crystal's.", "A method without structure_from relaxed the crystal itself. Its time sums all of its runs on this crystal, with any search of magnetic orders. A method with structure_from starts from that ground state, whose runs its time leaves out, and so does one with relaxed_again_from, which then relaxes the crystal by its own method. Runs on elements and free atoms, which many crystals share, are mostly left out too. Machines differ, so like runs' times can differ severalfold. K-points are counted before symmetry."], "caution": "Some of these results are doubtful; see the notes after them.", "calculated": {"the local density approximation": [{"method": "LDA", "program": "our DFT code", "notes": ["Its PAW files were made for PBE, and in tests two programs' LDA formation energies typically differed by 0.01 eV per atom, and by 0.02 in oxides."], "values": {"formation energy": -2.024}, "magnetic_order": "ferrimagnetic", "vCPU_hours": 5.6, "longest_run": "Our DFT code, LDA relaxation (52 atoms, 72 k-points, spin-polarised, 7 steps): 97 s on 16 vCPUs (AMD EPYC)"}], "GGAs": [{"method": "BLYP", "program": "our DFT code", "values": {"formation energy": -1.925}, "magnetic_order": "ferrimagnetic", "vCPU_hours": 2.9, "longest_run": "Our DFT code, BLYP single point (26 atoms, 196 k-points, spin-polarised): 88 s on 16 vCPUs (Intel Xeon)"}, {"method": "PBE", "program": "VASP 6.6.1", "values": {"formation energy": -1.791}, "magnetic_order": "ferrimagnetic"}, {"method": "PBE", "program": "our DFT code", "values": {"formation energy": -1.788}, "magnetic_order": "ferrimagnetic", "vCPU_hours": 2.7, "longest_run": "Our DFT code, PBE relaxation (26 atoms, 144 k-points, spin-polarised, 11 steps): 2.0 min on 16 vCPUs (AMD EPYC)"}, {"method": "PBEsol", "program": "our DFT code", "values": {"formation energy": -1.829}, "magnetic_order": "ferrimagnetic", "vCPU_hours": 2.1, "longest_run": "Our DFT code, PBEsol relaxation (26 atoms, 144 k-points, spin-polarised, 14 steps): 2.0 min on 16 vCPUs (AMD EPYC)"}, {"method": "PBEsol", "program": "VASP 6.6.1", "values": {"formation energy": -1.836}, "magnetic_order": "ferrimagnetic"}, {"method": "revPBE", "program": "our DFT code", "values": {"formation energy": -1.673}, "magnetic_order": "ferrimagnetic", "vCPU_hours": 4.2, "longest_run": "Our DFT code, revPBE relaxation (26 atoms, 144 k-points, spin-polarised, 14 steps): 2.0 min on 16 vCPUs (AMD EPYC)"}, {"method": "RPBE", "program": "our DFT code", "values": {"formation energy": -1.673}, "magnetic_order": "ferrimagnetic", "vCPU_hours": 5.1, "longest_run": "Our DFT code, RPBE single point (52 atoms, 54 k-points, spin-polarised, light settings): 2.4 min on 16 vCPUs (Intel Xeon)"}], "GGAs with dispersion forces": [{"method": "BEEF-vdW", "program": "VASP 6.6.1", "values": {"formation energy": -1.838}, "magnetic_order": "ferrimagnetic"}, {"method": "optB86b-vdW", "program": "VASP 6.6.1", "values": {"formation energy": -1.955}, "magnetic_order": "ferrimagnetic"}, {"method": "optB88-vdW", "program": "VASP 6.6.1", "values": {"formation energy": -2.04}, "magnetic_order": "ferrimagnetic"}, {"method": "PBE+D3", "program": "our DFT code", "caution": "Some of these results are doubtful; see the notes after them.", "values": {"formation energy": -1.828}, "magnetic_order": "ferrimagnetic", "vCPU_hours": 2.3, "longest_run": "Our DFT code, PBE+D3 relaxation (26 atoms, 144 k-points, spin-polarised, 11 steps): 76 s on 16 vCPUs (AMD EPYC)"}, {"method": "rev-vdW-DF2", "program": "VASP 6.6.1", "values": {"formation energy": -1.94}, "magnetic_order": "ferrimagnetic"}, {"method": "revPBE+D3", "program": "our DFT code", "caution": "Some of these results are doubtful; see the notes after them.", "values": {"formation energy": -1.748}, "magnetic_order": "ferrimagnetic", "vCPU_hours": 2.8, "longest_run": "Our DFT code, revPBE+D3 single point (52 atoms, 54 k-points, spin-polarised, light settings): 99 s on 16 vCPUs (Intel Xeon)"}, {"method": "rVV10", "program": "VASP 6.6.1", "values": {"formation energy": -1.955}, "magnetic_order": "ferrimagnetic"}, {"method": "vdW-DF-cx", "program": "VASP 6.6.1", "values": {"formation energy": -1.896}, "magnetic_order": "ferrimagnetic", "notes_on_the_results": {"notes": ["Its formation energy is from antiferromagnetic fcc Mn (space group Fm-3m, not its usual form), bcc Mo (space group Im-3m) and O₂ molecules."]}}, {"method": "vdW-DF3-opt2", "program": "VASP 6.6.1", "values": {"formation energy": -1.97}, "magnetic_order": "ferrimagnetic", "notes_on_the_results": {"notes": ["Its formation energy is from antiferromagnetic fcc Mn (space group Fm-3m, not its usual form), bcc Mo (space group Im-3m) and O₂ molecules."]}}], "meta-GGAs": [{"method": "LAK", "program": "VASP 6.6.1", "values": {"formation energy": -2.179}, "magnetic_order": "ferrimagnetic"}, {"method": "MS2", "program": "VASP 6.6.1", "values": {"formation energy": -1.904}, "magnetic_order": "ferrimagnetic", "notes_on_the_results": {"notes": ["Its formation energy is from antiferromagnetic distorted δ-Mn (space group I4/mmm, not its usual form), bcc Mo (space group Im-3m) and O₂ molecules."]}}, {"method": "revTPSS", "program": "VASP 6.6.1", "notes": ["In our tests this functional took one or more elements, which it isn't run on, to energies that seem too low by over 0.1 eV per atom. A compound could do the same."], "values": {"formation energy": -1.791}, "magnetic_order": "ferrimagnetic"}, {"method": "r²SCAN", "program": "our DFT code", "values": {"formation energy": -2.102, "cohesive energy": 5.65}, "magnetic_order": "ferrimagnetic", "vCPU_hours": 7.6, "longest_run": "Our DFT code, r²SCAN relaxation (52 atoms, 45 k-points, spin-polarised, 13 steps): 1.9 min on 16 vCPUs (AMD EPYC)", "notes_on_the_results": {"notes": ["Its formation energy is from antiferromagnetic δ-Mn (space group Im-3m, lower in r²SCAN than its usual form), bcc Mo (space group Im-3m) and O₂ molecules."]}}, {"method": "r²SCAN", "program": "VASP 6.6.1", "values": {"formation energy": -2.116, "cohesive energy": 5.63}, "magnetic_order": "ferrimagnetic", "notes_on_the_results": {"notes": ["Its formation energy is from antiferromagnetic δ-Mn (space group Im-3m, lower in r²SCAN than its usual form), bcc Mo (space group Im-3m) and O₂ molecules."]}}, {"method": "r²SCAN", "program": "ABINIT 10.8.3", "notes": ["With this program's PAW files, the formation energies of some oxides, nitrides and fluorides lay 0.04 to 0.07 eV per atom from another program's in tests."], "values": {"formation energy": -2.09}, "magnetic_order": "ferrimagnetic", "notes_on_the_results": {"notes": ["Its formation energy is from antiferromagnetic δ-Mn (space group Im-3m, lower in r²SCAN than its usual form), bcc Mo (space group Im-3m) and O₂ molecules."]}}, {"method": "r²SCAN+D3", "program": "our DFT code", "caution": "Some of these results are doubtful; see the notes after them.", "values": {"formation energy": -2.126}, "magnetic_order": "ferrimagnetic", "vCPU_hours": 6.7, "longest_run": "Our DFT code, r²SCAN+D3 relaxation (52 atoms, 45 k-points, spin-polarised, 12 steps): 2.0 min on 16 vCPUs (Intel Xeon)"}, {"method": "r²SCAN+D4", "program": "our DFT code", "values": {"formation energy": -2.15}, "magnetic_order": "ferrimagnetic", "vCPU_hours": 7.6, "longest_run": "Our DFT code, r²SCAN+D4 relaxation (52 atoms, 45 k-points, spin-polarised, 14 steps): 4.5 min on 16 vCPUs (Intel Xeon)"}, {"method": "r²SCAN+rVV10", "program": "our DFT code", "values": {"formation energy": -2.142, "cohesive energy": 5.81}, "magnetic_order": "ferrimagnetic", "vCPU_hours": 7.9, "longest_run": "Our DFT code, r²SCAN+rVV10 single point with band energies (26 atoms, 196 k-points, bands at 40 k-points, spin-polarised): 2.0 min on 16 vCPUs (Intel Xeon)", "notes_on_the_results": {"notes": ["Its formation energy is from antiferromagnetic δ-Mn (space group Im-3m, lower in r²SCAN+rVV10 than its usual form), bcc Mo (space group Im-3m) and O₂ molecules."]}}, {"method": "SCAN", "program": "VASP 6.6.1", "values": {"formation energy": -2.092}, "magnetic_order": "ferrimagnetic"}], "functionals with a Hubbard U": [{"method": "PBE+U", "program": "our DFT code", "is_fitted_to_such_measurements": true, "notes": ["The reference energies of O₂, F₂, Cl₂ and each metal with a U, and most values of U, were fitted to measured formation enthalpies, which may have included this crystal's."], "caution": "Some of these results are doubtful; see the notes after them.", "values": {"formation energy": -2.007}, "magnetic_order": "antiferromagnetic, undecided", "vCPU_hours": 11, "longest_run": "Our DFT code, PBE+U single point (52 atoms, 54 k-points, spin-polarised, light settings): 4.6 min on 16 vCPUs (Intel Xeon)", "notes_on_the_results": {"notes": ["Its relaxation moved far from the starting structure, so its bonding may differ from the real crystal's."]}}, {"method": "r²SCAN+U", "program": "our DFT code", "is_fitted_to_such_measurements": true, "notes": ["The reference energies of O₂, F₂, Cl₂ and each metal with a U, and most values of U, were fitted to measured formation enthalpies, which may have included this crystal's."], "values": {"formation energy": -1.963}, "magnetic_order": "antiferromagnetic", "vCPU_hours": 11, "H100_GPU_hours": 0.0017, "longest_run": "Our DFT code, r²SCAN+U single point (52 atoms, 32 k-points, spin-polarised, light settings): 8.5 min on 4 vCPUs (AMD EPYC 7R43)"}], "hybrid functionals": [{"method": "B3LYP", "program": "our DFT code", "values": {"formation energy": -2.14}, "magnetic_order": "ferrimagnetic", "vCPU_hours": 12, "longest_run": "Our DFT code, B3LYP relaxation (26 atoms, 32 k-points, spin-polarised, 8 steps): 4.5 min on 16 vCPUs (AMD EPYC)"}, {"method": "HSE06", "program": "our DFT code", "values": {"formation energy": -1.987}, "magnetic_order": "ferrimagnetic", "vCPU_hours": 13, "longest_run": "Our DFT code, HSE06 single point (26 atoms, 32 k-points, spin-polarised): 4.2 min on 16 vCPUs (Intel Xeon)"}, {"method": "HSEsol", "program": "our DFT code", "values": {"formation energy": -2.066}, "magnetic_order": "ferrimagnetic", "vCPU_hours": 18, "longest_run": "Our DFT code, HSEsol relaxation (26 atoms, 32 k-points, spin-polarised, 8 steps): 18 min on 16 vCPUs (Intel Xeon)"}, {"method": "PBE0", "program": "our DFT code", "values": {"formation energy": -2.001}, "magnetic_order": "ferrimagnetic", "vCPU_hours": 12, "longest_run": "Our DFT code, PBE0 relaxation (26 atoms, 32 k-points, spin-polarised, 7 steps): 3.8 min on 16 vCPUs (AMD EPYC)"}, {"method": "r²SCAN0", "program": "our DFT code", "values": {"formation energy": -2.145}, "magnetic_order": "ferrimagnetic", "vCPU_hours": 12, "longest_run": "Our DFT code, r²SCAN0 relaxation (26 atoms, 32 k-points, spin-polarised, 7 steps): 4.4 min on 16 vCPUs (AMD EPYC)"}, {"method": "r²SCANh", "program": "our DFT code", "values": {"formation energy": -2.127}, "magnetic_order": "ferrimagnetic", "vCPU_hours": 13, "longest_run": "Our DFT code, r²SCANh single point (26 atoms, 32 k-points, spin-polarised): 4.0 min on 16 vCPUs (Intel Xeon)"}]}, "without_a_value": [{"methods": ["AM05 in VASP"], "why": "It ran, and gave no value of this that we count. Its report says: Elemental O couldn't be calculated in AM05, so there is no formation energy."}, {"methods": ["r²SCAN-L in VASP"], "why": "Our set-up doesn't run it."}, {"methods": ["OFR2 in VASP"], "why": "Our set-up doesn't run it."}], "notes_on_the_results": {"notes_on_several_methods": [{"methods": ["BLYP", "PBE", "PBEsol", "revPBE", "RPBE", "BEEF-vdW"], "note": "Its formation energy is from α-Mn (space group I-43m, taken as ferrimagnetic, unlike the real metal), bcc Mo (space group Im-3m) and O₂ molecules."}, {"methods": ["optB86b-vdW", "optB88-vdW", "PBE+D3", "rev-vdW-DF2", "revPBE+D3", "rVV10", "vdW-DF2", "revTPSS"], "note": "Its formation energy is from antiferromagnetic γ-Mn (space group I4/mmm, not its usual form), bcc Mo (space group Im-3m) and O₂ molecules."}, {"methods": ["PBE+D3", "revPBE+D3", "r²SCAN+D3", "HSE06+D3"], "note": "D3's coefficients change steeply with this crystal's size, which may have given it a false cell, energy, modulus or magnetic order."}, {"methods": ["LAK", "r²SCAN+D3", "r²SCAN+D4", "SCAN", "B3LYP", "HSE06", "HSEsol", "PBE0", "r²SCAN0", "r²SCANh"], "note": "Its formation energy is from antiferromagnetic δ-Mn (space group Im-3m, not its usual form), bcc Mo (space group Im-3m) and O₂ molecules."}]}}